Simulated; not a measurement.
{"formula": "BaBi2B4O10", "space_group": "P2_1/c", "property": "point defect", "of": {"defect": "Pb on Bi's site", "site": ["Bi", "4e", 0.273, 0.6493, 0.6283]}, "method": {"name": "HSE06 supercell at one k-point, with the atoms held where r²SCAN left them after a search in PBEsol, and corrected for its size", "program": "VASP 6.6.1, with our DFT code for the band gap and the permittivities, and pydefect 0.10.1 for the correction", "known_error": "Only two deep acceptors' levels were checked, which were 0.06 and 0.13 eV deeper than measured; it binds localised holes less deeply than our study in r²SCAN, by up to 2 eV in the widest gaps."}, "notes": ["Spin–orbit coupling is left out, and could move a level in the 6p shell of Pb by half an eV or more, though hardly one in its 6s shell.", "Only the nearest neighbours are listed, so longer bonds may be left out.", "In such a compound of Bi, HSE06's gap may be too wide as well as too narrow, and the levels' depths err with it.", "The remaining notes are on the crystal's structure and ground state.", "With spin–orbit coupling a gap in r²SCAN is usually too narrow, so it needn't be nearer the real one than the gap without."], "caution": "Some of these results are doubtful; see the notes after them.", "values": {"host_band_gap_eV": 4.7, "stable_charges": [1, 0, -1], "transition_levels": [{"charges": "+1/0", "above_valence_band_eV": 0.89, "below_conduction_band_eV": 3.81}, {"charges": "0/-1", "above_valence_band_eV": 1.18, "below_conduction_band_eV": 3.52}]}, "structure": {"cell": {"a": 10.173, "b": 6.392, "c": 12.491, "beta": 102.99}, "sites": [["Ba", "4e", 0.1276, 0.0936, 0.3765], ["Bi", "4e", 0.273, 0.6493, 0.6283], ["Bi", "4e", 0.4834, 0.178, 0.6169], ["B", "4e", 0.0063, 0.1094, 0.1048], ["B", "4e", 0.1971, 0.1292, 0.659], ["B", "4e", 0.2166, 0.5842, 0.3276], ["B", "4e", 0.3879, 0.2049, 0.8297], ["O", "4e", 0.0556, 0.5818, 0.6374], ["O", "4e", 0.0889, 0.2353, 0.5766], ["O", "4e", 0.1264, 0.6641, 0.3996], ["O", "4e", 0.1323, 0.0083, 0.73], ["O", "4e", 0.2733, 0.5024, 0.0966], ["O", "4e", 0.2874, 0.7272, 0.7982], ["O", "4e", 0.2889, 0.2124, 0.2257], ["O", "4e", 0.313, 0.0653, 0.8885], ["O", "4e", 0.4385, 0.124, 0.4054], ["O", "4e", 0.4959, 0.0965, 0.7901]], "relaxed_in": "r²SCAN", "starting_structure": "a calculated one from the Materials Project"}, "ground_state": {"method": "r²SCAN", "program": "our DFT code", "energy_above_hull_meV_per_atom": 0, "magnetic_order": "none"}, "notes_on_the_results": {"notes": ["Charges from +1 to −1 were calculated, in a supercell of 136 atoms whose images lie 12.0 Å apart. There, at one mean-value k-point, away from Γ, VASP relaxed ten defect structures with PBEsol, and then, with r²SCAN, the best at each charge that the defect held. A relaxation stops, often at its first step in the second functional, once it is predicted to gain under 4 meV more in the first or 8 meV in the second, and that gain is counted. One that runs out of steps may have up to 50 meV left. The size correction (after Kumagai and Oba) uses a static permittivity of 11.1 to 16.0 by axis. Of two sites it is on the one that is lowest at a charge of −1, by 0.20 eV in PBEsol. Its other charges were started only there, and on another site its levels may differ.", "VASP then ran HSE06 on four of the defect's structures and on the perfect cell, with the atoms held. Those are the states that were stable in r²SCAN or might become so, and the hybrid hasn't tested any other charge. The valence-band top is the perfect cell's highest level, moved by r²SCAN's step from its k-point to the true top, and the gap of 4.7 eV is HSE06's by our DFT code. These values leave out spin–orbit coupling, which narrows the ground state's gap by 0.41 eV.", "As the Fermi level rises through the gap, the defect's charge goes from +1 to 0, then −1. (+1/0) lies 0.89 eV above the valence-band top and 3.81 eV below the conduction-band bottom. (0/−1) lies 1.18 eV above the valence-band top and 3.52 eV below the conduction-band bottom.", "Counting from the valence-band top, the study from r²SCAN's energies, in the same gap, has (+1/0) unsettled at 0.78 eV; (0/−1) at 1.50 eV. That study's energy at a charge of 0 isn't plain r²SCAN's, whose self-interaction tends to spread a carrier. The trapped hole's energy is taken from its orbital, as calculated in the same structure without that carrier.", "At a charge of −1, it has 6 O at 2.38 to 2.87 Å, where Bi had 6 O at 2.15 to 2.91 Å. At a charge of 0, with one unpaired electron and 80% of the atoms' spin on one Pb and three O, it has 5 O at 2.22 to 2.63 Å, where Bi had 5 O at 2.15 to 2.60 Å. At a charge of +1, it has 5 O at 2.14 to 2.45 Å, where Bi had 5 O at 2.15 to 2.60 Å, and lies 0.3 Å off the site.", "With self-interaction taken out, the study in r²SCAN traps a hole 1.50 eV from the valence-band top, at a charge of 0. Methods can differ by half an eV or more on such a carrier, even on one structure.", "The remaining notes are on the crystal's structure and ground state.", "The ground state's band edges weren't searched for again with spin–orbit coupling, so its gap with that may be too wide.", "Without spin–orbit coupling, a wide gap in r²SCAN of an oxide of Bi is typically within about 10% of the measured edge of absorption."]}, "run_times": {"this_property": ["Our DFT code, r²SCAN single point (68 atoms, 18 k-points): 20 s on 16 vCPUs (AMD EPYC).", "Our DFT code, HSE06 single point with band energies (68 atoms, 12 k-points, bands at 2 k-points): 6.1 min on 32 vCPUs (AMD EPYC).", "Our DFT code, r²SCAN single point with band energies (68 atoms, 30 k-points, bands at 4 k-points): 18 s on 16 vCPUs (AMD EPYC).", "Our DFT code, r²SCAN DFPT Γ-point phonons, permittivity and Born charges with their ground state (68 atoms, 18 k-points, further k-points of its own for the field's response): 7.0 min on 16 vCPUs (AMD EPYC).", "pydefect, finite-size charge corrections, 18 runs: 2 to 9 s each on 4 vCPUs, summing to 80 s.", "Its runs, timed or not, include those on the perfect crystal, and the semilocal search for the defect's structures."]}}